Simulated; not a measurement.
{"formula": "PdPuI6", "space_group": "C2/m", "property": "effective masses", "method": {"name": "r²SCAN+rVV10 without spin–orbit coupling or phonons, as the bare bands' conductivity masses, averaged over each edge's carriers at 300 K", "program": "The DFT code and BoltzTraP2 26.3.1", "known_error": "We have no test on magnets or on bands as narrow as its electrons', whose masses depend strongly on the functional, and whose real carriers often hop as small polarons."}, "notes": ["A carrier's mass is the harmonic mean over directions.", "The distance to the next band is the least at one k-point, among the states within 0.1 eV of the edge.", "The moments are held in their order, which a real crystal may have lost at 300 K. Another order, even of nearly the same energy, can halve or double a heavy mass.", "In reality an actinide's 5f bands are much changed by spin–orbit coupling and by correlation, which are left out, so the figures for any edge that is made of them are only a rough guide.", "The remaining notes are on the crystal's structure and ground state.", "A partly filled 5f shell has several states in r²SCAN, and a calculation can end in one that is up to 0.1 eV per atom above the lowest, with another gap and another ranking of the magnetic orders.", "r²SCAN puts the filled 5f levels of plutonium too high and the empty ones too low, so the real gap may be much wider than r²SCAN's, as it was by 1.5 to 2 eV in our tests of three dioxides.", "r²SCAN+rVV10 can choose the wrong magnetic order, or give one to a crystal that really has none."], "caution": "The crystal's structure or ground state is in some doubt; see the notes after the results.", "structure": {"cell": {"a": 7.485, "b": 11.98, "c": 7.524, "beta": 112.67}, "sites": [["Pd", "2a", 0, 0, 0], ["Pu", "2d", 0, 0.5, 0.5], ["I", "4i", 0.2712, 0, 0.7394], ["I", "8j", 0.2104, 0.1624, 0.2243]], "relaxed_in": "r²SCAN+rVV10", "starting_structure": "a guess, made by putting other elements into a known structure and scaling its cell"}, "values": {"electron_mass_mₑ": 4.5, "electron_masses_by_direction_mₑ": {"at 16° from a": 1.9, "at 16° from the normal to the ab plane": 10, "along b": 24}, "electron_mass_within_layers_mₑ": 3.2, "electron_density_of_states_mass_mₑ": 6.5, "effective_density_of_conduction_states_at_300_K_per_cm3": 4.1e+20, "distance_to_the_next_conduction_band_of_its_spin_eV": 0.14, "hole_mass_mₑ": 1.6, "hole_masses_by_direction_mₑ": {"along [10−1]": 0.59, "along [101]": 7.1, "along b": 29}, "hole_mass_within_layers_mₑ": 1.1, "hole_density_of_states_mass_mₑ": 6.8, "effective_density_of_valence_states_at_300_K_per_cm3": 4.4e+20, "distance_to_the_next_valence_band_of_its_spin_eV": 0.04}, "ground_state": {"method": "r²SCAN+rVV10", "program": "dft", "energy_above_hull_meV_per_atom": 64, "magnetic_order": "antiferromagnetic"}, "notes_on_the_results": {"notes": ["The magnetic cell is twice as large as the crystal's primitive cell. That folds the bands, so the next band can be the same one, brought from another wavevector.", "The remaining notes are on the crystal's structure and ground state.", "The crystal's relaxation moved far from the starting structure.", "Started from a learned potential's guess instead, DFT relaxes the crystal into another form, with space group C2/m and 39.11 Å³ per atom, which is 5 meV per atom lower.", "The ground state's moments on plutonium are the spins alone, without the orbital moments that spin–orbit coupling brings. The real moments on plutonium, and their order, may be quite different, or they may vanish.", "The ground state's band edges weren't searched for again with spin–orbit coupling, so its gap with that may be too wide."]}, "run_times": {"this_property": ["r²SCAN+rVV10 single point with band energies, 7 runs (16 atoms, 100 k-points, spin-polarised): from 78 s (bands at 34 k-points) to 15 min (bands at 235 k-points) on 16 vCPUs, summing to 51 min.", "BoltzTraP2, band interpolation and Boltzmann transport (16 atoms, 20 bands, 748 irreducible k-points): 30 s on 4 vCPUs (Intel Xeon).", "Together these used 14 vCPU-hours."]}}